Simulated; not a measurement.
{"material": "amorphous SiO₂/largely crystalline HfO₂ with an oxide layer of 75% Sc and 25% Nb", "family": "dipole layers between amorphous silica and largely crystalline hafnia", "design": {"dopant": "Sc", "codopant": "Nb", "share": 25}, "added_cations_1e14_per_cm2": {"Nb": 1.81, "Sc": 5.44}, "method": "Learned potentials made this structure. NEP89 quenched the two films, and PET-MAD relaxed them, and then, with every mass set to 25 u, melted the middle of the stack at 5000 K, held it at 3200 K for 4.5 ps, cooled it to 1400 K in 9 ps and then to 100 K, and relaxed it. r²SCAN at 500 eV (PAW, Γ point, dipole correction) then relaxed it for up to 12 steps, towards 0.12 eV/Å. Atoms tagged 0 stayed where the potentials put them, and those tagged 2 moved as one body. The undoped stacks' and crystalline oxides' values were calculated beforehand in the DFT code, with the same PAW files. A threshold shift is the vacuum step of a blank, which is the same stack with a layer of HfO₂, less this stack's.", "check_against_measurements": "This method missed its check: for six elements, differences between mean shifts were 0.32 V off, where 0.25 was allowed and predicting no change gives 0.44. That supports a large change's direction, and not its size. The other quantities are unchecked. No measured shift was compared for Nb. Measured with Sc alone, in other stacks: −0.05 V for a whole film of its oxide, with fixed charge taken out (Adachi et al., ECS Transactions 11(4), 157, 2007).", "limits": "There is no silicon channel, gate metal or fixed charge, and the layer was put at the interface by hand. The potentials have no explicit long-range electrostatics. PET-MAD's energies favour large dipoles more than r²SCAN's do, so it probably exaggerates differences between layers. The slab's free faces can set its gap. The melt's height is fixed by an assumed volume for each oxide, which the added thickness mostly repeats.", "note": "This is one small glass. Its step scatters from glass to glass by 0.6 to 1.2 V, depending on the layer, so only the mean of many is a prediction. A state's shares are as the DFT code divides it among the atoms, and another division would give other shares.", "zero_of_the_shifts": "The blank only adds HfO₂ to HfO₂, which should shift nothing, yet its vacuum step lies 0.26 ± 0.05 V from that of the stack with no layer, for an unknown cause. So the zero of these shifts is unsure by about that much, and those from the blank were mostly more negative than the measured ones. This layer's mean shift is negative from the blank and positive from the stack with no layer, so the calculation doesn't show which way it moves a threshold.", "threshold_shift_of_all_cells_V": {"mean": -0.209, "standard_error": 0.058, "cells": 128, "mean_from_the_stack_with_no_layer": 0.055}, "r2SCAN": {"vacuum_step_hafnia_less_silica_eV": -1.261, "slab_gap_eV": 3.212, "highest_filled_state_shares": {"O": 0.95, "Si": 0.01, "Hf": 0.02, "Sc": 0.01, "Nb": 0.0}, "lowest_empty_state_shares": {"O": 0.34, "Si": 0.01, "Hf": 0.01, "Sc": 0.01, "Nb": 0.64}, "threshold_shift_V": -0.263, "largest_force_left_eV_per_angstrom": 1.896, "dopants": {"Nb": {"effective_coordination_number": 3.92, "oxygen_bond_angstrom": 1.861, "share_of_its_oxygens_on_Si": 0.5, "share_of_its_oxygens_on_Hf": 0.38}, "Sc": {"effective_coordination_number": 5.67, "oxygen_bond_angstrom": 2.13, "share_of_its_oxygens_on_Si": 0.39, "share_of_its_oxygens_on_Hf": 0.75}}, "Si_O_Si_bridges": 40, "oxygens_on_one_Si": 16, "O_O_bonds": 0}, "structure_from_the_learned_potentials": {"cell_angstrom": [10.5, 10.5, 29.0], "elements": "O Si Si O O O Si O O O O Si O Si Si O Si Si O O O Si Si O O O O O O O O O Si O O O Si Si O O O Si O O O O Si O Si O Si O O O O Si O O Si Si O O Si Si O O Si O Si O O O Hf O O Hf O O Hf O O O Hf Hf Hf O O Hf O O Hf O O Hf O O O Hf O O O O O O Hf Hf O O O O O O O O O O O Hf Hf O O O O O O Hf Hf O O Hf O O Hf Hf Hf O O O O Hf O Hf Hf Hf O Sc O Nb O Sc O O O O O O O O O Sc O Nb Sc O Sc Sc", "tags": "1101111001111010111110111011011110010100000000110000011001111100100100001221221122211221221112221111111221112112122212211121221222112222211112211111111111111111111111", "positions_angstrom": [[1.474, 2.496, 9.592], [1.631, 7.962, 9.431], [0.545, 3.571, 8.872], [0.22, 2.649, 11.909], [0.029, 4.645, 9.91], [0.41, 0.757, 16.479], [4.522, 1.782, 15.064], [4.433, 6.752, 5.285], [5.133, 9.379, 5.781], [9.014, 9.358, 11.182], [4.846, 5.513, 9.505], [10.005, 6.021, 10.547], [0.002, 6.221, 15.266], [8.955, 9.348, 6.921], [7.144, 7.693, 14.69], [5.259, 4.156, 5.341], [10.443, 4.043, 12.685], [8.973, 9.249, 12.838], [3.453, 4.914, 14.841], [2.238, 0.862, 11.416], [7.294, 2.676, 12.254], [8.358, 6.497, 8.175], [3.236, 10.037, 11.186], [4.821, 3.809, 12.069], [5.786, 1.718, 14.092], [4.256, 7.725, 7.722], [8.668, 6.465, 9.759], [9.863, 5.467, 12.075], [6.817, 6.023, 8.099], [3.257, 2.304, 14.089], [10.267, 8.443, 13.518], [7.728, 8.298, 13.281], [5.76, 0.531, 9.531], [9.848, 2.943, 7.898], [9.446, 10.3, 8.135], [3.684, 9.342, 12.528], [4.066, 5.213, 5.719], [0.925, 1.631, 10.859], [5.896, 3.523, 7.751], [5.955, 1.586, 5.826], [10.474, 4.151, 5.608], [6.244, 3.152, 6.205], [1.408, 8.662, 7.958], [2.59, 8.597, 5.718], [10.284, 9.016, 5.996], [8.441, 7.936, 7.495], [6.151, 3.141, 11.23], [10.137, 0.856, 10.292], [6.064, 0.06, 6.439], [7.864, 3.404, 6.019], [1.165, 8.214, 6.425], [2.559, 4.74, 5.271], [1.379, 4.453, 7.774], [7.363, 0.182, 9.736], [3.557, 8.626, 16.432], [1.242, 4.994, 6.223], [0.971, 6.608, 6.254], [2.538, 6.63, 9.321], [0.541, 7.708, 14.762], [8.969, 10.365, 9.811], [4.594, 10.22, 10.298], [6.843, 4.177, 10.163], [9.262, 3.897, 6.683], [3.867, 6.323, 8.512], [2.254, 9.107, 10.313], [5.434, 0.229, 7.939], [4.122, 8.143, 6.124], [0.409, 7.334, 10.296], [6.134, 4.733, 8.812], [9.126, 5.378, 7.325], [7.634, 10.082, 6.282], [3.843, 5.244, 7.318], [1.775, 5.225, 16.154], [5.587, 7.772, 21.912], [5.586, 10.495, 21.719], [0.252, 7.837, 18.425], [9.086, 7.771, 21.911], [7.338, 5.285, 23.673], [7.762, 1.958, 14.074], [9.166, 6.431, 18.043], [9.089, 10.494, 21.719], [0.336, 2.844, 23.723], [9.086, 3.992, 23.3], [9.033, 10.355, 19.658], [3.907, 7.837, 18.237], [3.835, 5.286, 23.674], [9.084, 2.52, 21.911], [4.046, 2.521, 18.299], [3.836, 8.094, 23.726], [7.336, 2.844, 23.729], [9.242, 5.085, 19.538], [0.358, 1.185, 19.886], [5.48, 6.481, 18.086], [9.088, 9.241, 23.302], [0.337, 8.093, 23.725], [0.337, 0.036, 23.676], [1.966, 9.925, 14.591], [2.095, 10.467, 19.633], [9.442, 3.646, 13.892], [3.786, 3.901, 19.85], [9.103, 9.022, 18.06], [7.333, 1.111, 20.102], [0.4, 6.416, 20.004], [0.335, 5.286, 23.674], [2.087, 3.991, 23.3], [7.239, 2.272, 17.51], [1.553, 4.417, 12.988], [7.67, 8.56, 16.015], [7.336, 0.034, 23.676], [3.859, 1.216, 20.06], [7.366, 9.031, 19.866], [9.088, 5.245, 21.716], [0.274, 3.969, 16.466], [2.087, 10.494, 21.719], [5.587, 5.246, 21.717], [5.587, 2.52, 21.913], [7.353, 6.072, 19.972], [5.587, 3.992, 23.3], [7.336, 6.656, 22.2], [2.078, 7.21, 14.553], [5.62, 0.99, 18.001], [0.275, 9.137, 19.96], [2.087, 2.52, 21.911], [1.875, 9.108, 18.113], [3.836, 2.844, 23.726], [3.836, 1.405, 22.202], [5.698, 10.288, 19.641], [7.337, 8.093, 23.727], [2.086, 5.245, 21.717], [2.087, 9.241, 23.301], [2.549, 1.094, 17.86], [3.72, 6.457, 19.97], [0.336, 6.656, 22.199], [5.587, 9.242, 23.302], [0.335, 1.405, 22.2], [2.086, 7.772, 21.909], [3.836, 0.035, 23.677], [1.933, 6.479, 17.799], [7.748, 3.189, 15.768], [2.143, 5.042, 19.479], [0.476, 3.908, 19.443], [7.336, 1.406, 22.202], [3.836, 6.656, 22.199], [5.457, 5.171, 19.594], [2.646, 4.041, 17.642], [9.128, 10.13, 16.338], [5.949, 3.537, 18.558], [2.008, 10.205, 16.358], [7.559, 6.166, 14.95], [5.824, 9.77, 16.198], [5.722, 8.924, 17.988], [8.89, 1.077, 17.953], [5.574, 1.998, 10.219], [3.864, 9.199, 19.71], [7.372, 0.687, 15.933], [5.579, 8.208, 14.736], [4.704, 2.736, 16.328], [8.804, 0.209, 13.611], [0.348, 8.626, 16.148], [0.018, 2.486, 17.992], [8.673, 3.566, 18.362], [3.346, 3.959, 13.312], [3.561, 8.605, 14.3], [4.116, 0.297, 15.555], [8.96, 4.854, 15.522], [7.378, 7.65, 18.344]]}, "structure_after_r2SCAN": {"cell_angstrom": [10.5, 10.5, 29.0], "elements": "O Si Si O O O Si O O O O Si O Si Si O Si Si O O O Si Si O O O O O O O O O Si O O O Si Si O O O Si O O O O Si O Si O Si O O O O Si O O Si Si O O Si Si O O Si O Si O O O Hf O O Hf O O Hf O O O Hf Hf Hf O O Hf O O Hf O O Hf O O O Hf O O O O O O Hf Hf O O O O O O O O O O O Hf Hf O O O O O O Hf Hf O O Hf O O Hf Hf Hf O O O O Hf O Hf Hf Hf O Sc O Nb O Sc O O O O O O O O O Sc O Nb Sc O Sc Sc", "tags": "1101111001111010111110111011011110010100000000110000011001111100100100001221221122211221221112221111111221112112122212211121221222112222211112211111111111111111111111", "positions_angstrom": [[1.485, 2.482, 9.561], [1.62, 7.951, 9.425], [0.545, 3.571, 8.872], [0.554, 2.776, 11.988], [0.028, 4.628, 9.915], [0.528, 0.853, 15.761], [4.497, 1.918, 14.872], [4.433, 6.752, 5.285], [5.133, 9.379, 5.781], [9.04, 9.4, 11.006], [4.852, 5.511, 9.504], [10.001, 6.0, 10.553], [-0.17, 6.301, 15.056], [8.955, 9.348, 6.921], [7.169, 7.708, 14.456], [5.259, 4.156, 5.341], [10.489, 4.076, 12.789], [8.993, 9.232, 12.643], [3.654, 5.093, 14.458], [2.24, 0.842, 11.377], [7.16, 2.643, 12.24], [8.358, 6.497, 8.175], [3.25, 10.034, 11.118], [4.843, 3.956, 11.897], [5.814, 1.273, 14.138], [4.256, 7.725, 7.722], [8.666, 6.43, 9.761], [9.925, 5.463, 12.087], [6.817, 6.023, 8.099], [3.453, 2.414, 13.642], [10.322, 8.437, 13.206], [7.8, 8.201, 13.019], [5.742, 0.588, 9.503], [9.848, 2.943, 7.898], [9.446, 10.3, 8.135], [3.833, 9.287, 12.376], [4.066, 5.213, 5.719], [0.947, 1.663, 10.86], [5.896, 3.523, 7.751], [5.955, 1.586, 5.826], [10.474, 4.151, 5.608], [6.244, 3.152, 6.205], [1.408, 8.662, 7.958], [2.59, 8.597, 5.718], [10.284, 9.016, 5.996], [8.441, 7.936, 7.495], [6.127, 3.166, 11.144], [10.006, 1.084, 10.345], [6.064, 0.06, 6.439], [7.864, 3.404, 6.019], [1.165, 8.214, 6.425], [2.559, 4.74, 5.271], [1.379, 4.453, 7.774], [7.355, 0.319, 9.705], [3.641, 8.672, 15.956], [1.242, 4.994, 6.223], [0.971, 6.608, 6.254], [2.56, 6.636, 9.352], [0.47, 7.689, 14.479], [8.955, 10.481, 9.754], [4.569, 10.258, 10.209], [6.904, 4.162, 10.116], [9.262, 3.897, 6.683], [3.867, 6.323, 8.512], [2.2, 9.124, 10.301], [5.434, 0.229, 7.939], [4.122, 8.143, 6.124], [0.401, 7.31, 10.274], [6.134, 4.733, 8.812], [9.126, 5.378, 7.325], [7.634, 10.082, 6.282], [3.843, 5.244, 7.318], [1.692, 5.334, 15.705], [5.664, 8.123, 21.477], [5.663, 10.846, 21.283], [0.347, 8.101, 17.99], [9.164, 8.123, 21.475], [7.416, 5.637, 23.238], [7.784, 1.99, 13.982], [9.243, 6.73, 17.617], [9.166, 10.846, 21.284], [0.413, 3.196, 23.288], [9.164, 4.344, 22.865], [9.16, 10.67, 19.229], [4.007, 8.118, 17.821], [3.913, 5.637, 23.238], [9.162, 2.872, 21.475], [4.059, 2.844, 17.929], [3.913, 8.445, 23.29], [7.413, 3.195, 23.293], [9.295, 5.413, 19.125], [0.424, 1.51, 19.611], [5.577, 6.79, 17.659], [9.165, 9.593, 22.867], [0.414, 8.445, 23.29], [0.415, 0.388, 23.24], [2.062, 9.766, 14.149], [2.155, 10.769, 19.214], [9.403, 3.605, 13.842], [3.841, 4.249, 19.436], [9.197, 9.309, 17.671], [7.44, 1.507, 19.555], [0.455, 6.751, 19.594], [0.413, 5.638, 23.238], [2.164, 4.343, 22.864], [7.382, 2.456, 17.382], [1.466, 4.538, 13.361], [7.705, 8.697, 15.682], [7.414, 0.386, 23.24], [3.945, 1.524, 19.639], [7.418, 9.4, 19.412], [9.166, 5.597, 21.28], [0.277, 4.044, 16.128], [2.165, 10.846, 21.283], [5.664, 5.597, 21.282], [5.664, 2.872, 21.478], [7.423, 6.435, 19.552], [5.664, 4.344, 22.865], [7.413, 7.008, 21.764], [1.982, 7.088, 14.299], [5.612, 1.351, 17.61], [0.406, 9.47, 19.495], [2.164, 2.872, 21.475], [2.0, 9.409, 17.636], [3.914, 3.196, 23.291], [3.914, 1.757, 21.766], [5.724, 10.604, 19.193], [7.414, 8.445, 23.292], [2.163, 5.597, 21.282], [2.164, 9.593, 22.866], [2.253, 1.615, 17.636], [3.786, 6.788, 19.525], [0.413, 7.007, 21.764], [5.665, 9.594, 22.867], [0.412, 1.757, 21.765], [2.163, 8.124, 21.474], [3.914, 0.387, 23.241], [1.899, 6.714, 17.362], [7.545, 3.304, 15.533], [2.179, 5.374, 19.059], [0.521, 4.236, 19.061], [7.413, 1.758, 21.766], [3.913, 7.008, 21.764], [5.541, 5.485, 19.165], [2.62, 4.304, 17.266], [9.26, 10.284, 15.897], [5.999, 3.831, 18.195], [2.084, 10.334, 15.82], [7.484, 6.196, 14.848], [5.87, 10.008, 15.653], [5.749, 9.275, 17.511], [9.237, 1.425, 17.583], [5.49, 2.056, 10.146], [3.93, 9.517, 19.28], [7.549, 0.802, 15.84], [5.636, 8.278, 14.405], [4.602, 3.097, 15.929], [8.825, 0.142, 13.508], [0.364, 8.713, 15.783], [0.404, 2.691, 17.677], [8.677, 4.047, 17.81], [3.333, 4.153, 13.037], [3.594, 8.294, 13.993], [3.841, 0.614, 15.626], [8.83, 4.922, 15.665], [7.442, 7.996, 17.882]]}, "run_times": ["melt and quench of 2 cells with the learned potential PET-MAD, 64 runs (166 atoms): 2,977 to 4,756 s each on 4 vCPUs (AMD EPYC, Intel Xeon).", "r²SCAN relaxation, 128 runs (166 atoms): 106 to 1,069 s each on 16 vCPUs (AMD EPYC, Intel Xeon).", "HSE06 single point, 4 runs (166 atoms): 467 to 502 s each on 16 vCPUs (AMD EPYC)."]}